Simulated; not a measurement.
{"formula": "Y2Zn2Ga", "space_group": "Cmmm", "property": "optical response and colour of a metal", "method": {"name": "r²SCAN", "program": "dft", "known_error": "In our tests on 21 metals, its reflectance near 633 nm missed the measured one by 4 percentage points in the median, but by 19 to 28 in copper, TiN and AuAl₂, and in an earlier test by 38 in VN."}, "notes": ["The spectrum is that of independent particles, without local fields or spin–orbit coupling. The free electrons' damping isn't calculated, but taken as 0.1 eV. The transitions between bands are smeared by 0.1 eV, and their lifetimes, which would smooth peaks and dips, are left out.", "A reflectance is a flat surface's at normal incidence, and the colour is that of its mirror reflection in daylight. They and ε are means over polarisations. The film is free-standing and has that mean ε, and the sunlight is AM1.5G. The sphere is far smaller than the wavelength, and a value for a range is a mean over photon energy. The dip is the lowest clear local minimum from 390 to 750 nm, and its place is only rough.", "The lowest plasmon is taken as the first energy at which ε₁ rises through zero with an ε₂ under 2, or under 5 if that zero is sharp. The strongest peak of energy loss can lie far higher. Over 8 eV ε₁ often grazes zero, so the plasmon can be many eV wide, and another zero could have counted. Its energy hasn't been tested against measurement."], "structure": {"cell": {"a": 4.326, "b": 13.639, "c": 3.555}, "sites": [["Y", "4i", 0, 0.1197, 0], ["Zn", "4j", 0, 0.2985, 0.5], ["Ga", "2c", 0.5, 0, 0.5]], "relaxed_in": "r²SCAN", "starting_structure": "a calculated one from the Alexandria database"}, "values": {"unscreened_plasma_energy_of_free_electrons_eV": 4.52, "least_unscreened_plasma_energy_over_polarisations_eV": 3.63, "polarisation_of_plasmon_and_onset": "along c", "lowest_plasmon_eV": 13.39, "interband_onset_eV": null, "reflectance_percent": {"450 nm": 48, "550 nm": 44, "633 nm": 46, "650 nm": 48}, "permittivity_at_633_nm": {"ε1": -0.36, "ε2": 13}, "dip_in_reflectance": {"wavelength_nm": 570, "reflectance_percent": 43}, "interband_ε2": {"0.5 eV": 66, "0.75 eV": 32, "1 eV": 19, "1.25 eV": 15, "1.5 eV": 17, "2 eV": 12, "3 eV": 14, "5 eV": 6.5}, "plasmonic_quality_−ε1/ε2_at_633_nm": 0.03, "colour_CIELAB": {"L*": 73, "a*": 1, "b*": -3, "C*": 4}, "sunlight_absorbed_by_an_opaque_piece_percent": 43, "daylight_through_a_10_nm_film_percent": 32, "width_of_hyperbolic_range_eV": 0.0, "absorption_of_a_small_sphere_in_water_um2_per_um3": {"400 to 700 nm": 17, "700 to 1350 nm": 7.8}, "mean_interband_ε2_from_800_to_2500_nm": 26}, "ground_state": {"method": "r²SCAN", "program": "dft", "energy_above_hull_meV_per_atom": 95, "magnetic_order": "none"}, "notes_on_the_results": {"notes": ["The free electrons' plasma energy is 4.52 eV (3.6 along a, 4.7 along b and 5.0 along c). The plasmon is given for light polarised along c, where the crystal conducts best. That polarisation's ε₁ first rises through zero at 1.90 eV, but with an ε₂ of 11 that is too damped to count as a plasmon. The lowest zero that is sharp, or has little loss, is the plasmon at 13.39 eV.", "Up to 8 eV, the mean ε₂ of the transitions between bands has a local peak of 15 at 2.5 eV. For light polarised along c, the ε₂ of the transitions between bands is already over 1 at 0.3 eV, the lowest energy that is looked at, so no onset is given. A clear window, in which it stays under 1 just above the plasmon, is looked for only where the plasmon lies under 5 eV.", "At 633 nm, by axis, ε is −0.91 + 11i along a, −1.6 + 16i along b and 1.4 + 11i along c. Depending on the polarisation, it reflects 45% along a, 52% along b and 42% along c, a contrast of 10 points.", "The absorption of a small sphere of it in water has no strong, clear peak between 0.5 and 5 eV, but rises to 83 μm² per μm³ by 5 eV. The sphere's plasmon needs ε₁ near −3.5 and a small ε₂.", "From 2.43 eV to 3.16 eV, ε₁ is negative for one polarisation and positive for another, and that is the widest of several such stretches. But to count as hyperbolic it has to be larger in size than ε₂ in both, and no such range is 0.05 eV wide. Within that stretch it comes nearest at 2.62 eV, where ε is 3.0 + 13i along a, 2.7 + 16i along b and −3.7 + 16i along c."]}, "run_times": {"this_property": ["r²SCAN single point with independent-particle optics (5 atoms, 576 k-points, 288-point k-mesh for the optics, 72 bands, k·p interpolation between the k-points): 69 s on 4 vCPUs (Intel Xeon)."]}}